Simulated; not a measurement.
{"formula": "CrRh5Al4", "space_group": "P4/mmm", "property": "plasma frequency and Fermi velocity", "method": {"name": "r²SCAN", "program": "The DFT code and BoltzTraP2 26.3.1", "known_error": "In our tests on 28 metals, its plasma frequencies missed the measured ones by 13% in the median and were mostly too high, most of all in the magnets Fe and FeSn, at 1.7 and 2.6 times the measured."}, "notes": ["BoltzTraP2 interpolated the bands from 1300 irreducible k-points. The sums over the Fermi surface are at 300 K, without spin–orbit coupling. The plasma frequency is Drude's, unscreened. All electrons are taken to have one mean free path λ, which isn't calculated. Correlations that make electrons heavier are left out.", "These are the figures of the magnetic order that is given, and can change much with that order.", "The remaining notes are on the crystal's structure and ground state.", "r²SCAN puts the magnetic metals Cr, Fe and Co too low in energy beside many of their compounds, so one that has been made can seem unstable, most of all where that element is among its competing phases.", "A non-collinear magnetic order, of which none was calculated, may be lower.", "r²SCAN can give a metal moments that are too large, or that the real one lacks, and can choose the wrong order."], "caution": "The crystal's structure or ground state is in some doubt; see the notes after the results.", "structure": {"cell": {"a": 2.956, "c": 15.291}, "sites": [["Cr", "1a", 0, 0, 0], ["Rh", "1d", 0.5, 0.5, 0.5], ["Rh", "2h", 0.5, 0.5, 0.1107], ["Rh", "2h", 0.5, 0.5, 0.3053], ["Al", "2g", 0, 0, 0.2036], ["Al", "2g", 0, 0, 0.4015]], "relaxed_in": "r²SCAN", "starting_structure": "a calculated one from the Alexandria database"}, "values": {"plasma_frequency_eV": 2.88, "rms_fermi_velocity_1e5_m_per_s": 2.9, "resistivity_times_mean_free_path_1e-16_ohm_m2": 22.2, "lowest_plasma_frequency_eV": 2.26, "highest_plasma_frequency_eV": 3.15, "resistivity_times_mean_free_path_along_best_axis_1e-16_ohm_m2": 17.9, "resistivity_times_mean_free_path_along_worst_axis_1e-16_ohm_m2": 42.3}, "ground_state": {"method": "r²SCAN", "program": "dft", "energy_above_hull_meV_per_atom": 10, "magnetic_order": "antiferromagnetic"}, "notes_on_the_results": {"notes": ["The plasma frequency is 3.15 eV in the ab plane and 2.26 along c, with a root mean square of 2.88. On their own k-mesh, these sums have 0.50 states per eV and atom at the Fermi level.", "The resistivity times λ is 17.9 × 10⁻¹⁶ Ω m² in the ab plane and 42.3 along c, with a harmonic mean of 22.2.", "The remaining notes are on the crystal's structure and ground state.", "Against the structure on which the magnetic orders were first compared, the lowest one's relaxation strains the crystal by up to 2.1% and shifts atoms by up to 0.09 Å."]}, "run_times": {"this_property": ["r²SCAN single point with band energies, 13 runs (20 atoms, 800 k-points, spin-polarised): from 42 s (bands at 35 k-points) to 1.9 min (bands at 320 k-points) on 16 vCPUs (AMD EPYC), summing to 16 min.", "BoltzTraP2, band interpolation and Boltzmann transport, 5 runs (20 atoms, 32 bands): from 6 s (35 irreducible k-points) to 21 s (1,300 irreducible k-points) on 4 vCPUs (Intel Xeon), summing to 49 s.", "Together these used 4.3 vCPU-hours."]}}